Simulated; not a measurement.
{"formula": "CaAlSiH", "space_group": "P3m1", "property": "Seebeck coefficient against doping and temperature", "of": {"carriers": "holes"}, "method": {"name": "Boltzmann equation at a constant relaxation time, on r²SCAN's bands with spin–orbit coupling", "program": "The DFT code and BoltzTraP2 26.3.1", "known_error": "In our tests on 18 doped crystals with gaps under 1 eV in r²SCAN, it missed 76 measured coefficients by 24 μV/K in the median, and nine in ten by under 100."}, "notes": ["BoltzTraP2 interpolated the bands from 374 k-points that symmetry leaves distinct, and misses further points near the edges by about 1 meV.", "Each mass is that of one parabolic band with as many holes and the same conductivity or Seebeck coefficient. Those are of the holes alone, and count the undoped crystal's own among them.", "The values without an axis are for grains of all orientations side by side.", "While one sign of carrier conducts, the coefficient depends on how the relaxation time changes with energy, and not on its length. The second set of values has scattering in proportion to the density of states, which in doped crystals missed measurements by more, nearly always falling short, and sometimes had the wrong sign.", "Doping only moves the Fermi level in the static crystal's bands, which is crude at 10²¹ per cm³. Phonon drag and polarons are left out, and whether the crystal can be so doped or so heated isn't calculated."], "caution": "Some of these results are doubtful; see the notes after them.", "values": {"net_doping_per_cm3": [1e+18, 1e+19, 1e+20, 1e+21], "seebeck_coefficient_microvolt_per_K": {"300 K": [383, 196, 68, 35], "600 K": [463, 294, 134, 70], "900 K": [-15, 326, 196, 106]}, "seebeck_coefficient_with_scattering_by_density_of_states_microvolt_per_K": {"300 K": [323, 142, 31, 8], "600 K": [412, 225, 69, 13], "900 K": [240, 269, 108, 18]}, "seebeck_coefficient_by_axis_microvolt_per_K": {"a": {"300 K": [386, 200, 71, 37], "600 K": [462, 298, 138, 73], "900 K": [-69, 323, 201, 106]}, "c": {"300 K": [375, 188, 60, 26], "600 K": [466, 281, 122, 59], "900 K": [224, 334, 180, 104]}}, "conductivity_over_relaxation_time_1e18_per_ohm_m_s": {"300 K": [0.064, 0.62, 5.3, 44], "600 K": [0.059, 0.56, 5.1, 43], "900 K": [0.21, 0.55, 4.9, 42]}, "conductivity_over_relaxation_time_by_axis_1e18_per_ohm_m_s": {"a": {"300 K": [0.067, 0.66, 5.9, 53], "600 K": [0.064, 0.61, 5.7, 52], "900 K": [0.26, 0.62, 5.6, 50]}, "c": {"300 K": [0.057, 0.55, 4.1, 26], "600 K": [0.048, 0.46, 3.8, 25], "900 K": [0.12, 0.41, 3.5, 25]}}, "undoped_seebeck_coefficient_microvolt_per_K": {"600 K": -186, "900 K": -160}, "undoped_seebeck_coefficient_with_scattering_by_density_of_states_microvolt_per_K": {"600 K": 308, "900 K": 165}, "undoped_seebeck_coefficient_by_axis_microvolt_per_K": {"a": {"600 K": -267, "900 K": -211}, "c": {"600 K": 225, "900 K": 113}}, "undoped_conductivity_over_relaxation_time_1e18_per_ohm_m_s": {"600 K": 0.015, "900 K": 0.21}, "undoped_conductivity_over_relaxation_time_by_axis_1e18_per_ohm_m_s": {"a": {"600 K": 0.019, "900 K": 0.27}, "c": {"600 K": 0.0074, "900 K": 0.1}}, "undoped_carriers_of_each_sign_per_cm3": {"600 K": 1.1e+17, "900 K": 1.6e+18}, "fermi_level_below_the_valence_band_top_eV": {"300 K": [-0.05, 0.02, 0.16, 0.5], "600 K": [-0.16, -0.03, 0.14, 0.48], "900 K": [-0.24, -0.11, 0.1, 0.46]}, "conductivity_mass_in_electron_masses": {"300 K": [0.44, 0.45, 0.53, 0.64], "600 K": [0.49, 0.5, 0.55, 0.66], "900 K": [0.54, 0.54, 0.58, 0.68]}, "seebeck_mass_in_electron_masses": {"300 K": [0.42, 0.43, 0.5, 1.2], "600 K": [0.48, 0.48, 0.56, 1.2], "900 K": [0.57, 0.58, 0.67, 1.3]}, "highest_power_factor_over_relaxation_time_1e10_W_per_m_K2_s": {"300 K": 5.4, "600 K": 21, "900 K": 47}, "doping_at_that_power_factor_per_cm3": {"300 K": 9e+20, "600 K": 1e+21, "900 K": 1e+21}, "seebeck_coefficient_at_that_power_factor_microvolt_per_K": {"300 K": 37, "600 K": 70, "900 K": 106}, "with_a_coefficient_of_at_least_100_microvolt_per_K": {"highest_power_factor_over_relaxation_time_1e10_W_per_m_K2_s": {"300 K": 2.7, "600 K": 11}, "doping_at_that_power_factor_per_cm3": {"300 K": 3e+19, "600 K": 2e+20}, "seebeck_coefficient_at_that_power_factor_microvolt_per_K": {"300 K": 120, "600 K": 100}}, "gap_of_these_bands_eV": 0.64}, "structure": {"cell": {"a": 4.126, "c": 4.732}, "sites": [["Ca", "1a", 0, 0, 0], ["Al", "1b", "1/3", "2/3", 0.4578], ["Si", "1c", "2/3", "1/3", 0.5671], ["H", "1b", "1/3", "2/3", 0.0916]], "relaxed_in": "r²SCAN", "starting_structure": "a calculated one from the Materials Project"}, "ground_state": {"method": "r²SCAN", "program": "dft", "energy_above_hull_meV_per_atom": 5, "magnetic_order": "none"}, "notes_on_the_results": {"notes": ["The undoped crystal's own electrons and holes change the coefficient by 10 μV/K or more up to 10¹⁸ per cm³ at 600 K and up to 10¹⁹ at 900 K, and the second set's often at heavier doping and lower temperature too. Those values, of which some even have their sign reversed, hang on the gap, and on giving electrons and holes the same relaxation time. r²SCAN usually makes a gap too narrow. HSE06 gives these bands a gap of 0.89 eV.", "The bands have a gap of 0.64 eV, against a gap of 0.64 eV without spin–orbit coupling.", "Within 0.3 eV of their top, the valence bands have maxima at A (one valley). Valleys with a barrier of under 15 meV between them count as one.", "The undoped values hang on the gap, and the coefficient above all on the assumption that electrons and holes have the same relaxation time. At 600 and 900 K the two sets disagree even in its sign, so the bands alone don't settle it. At 300 K the gap is too wide for the sums to give them.", "The highest power factor is sought among the dopings of 10¹⁷ to 10²¹ per cm³ that give the coefficient the carriers' own sign, and leave the Fermi level within 0.5 eV of the gap. At 600 and 900 K it is still rising at one of those limits. At 300 and 600 K its coefficient is under 100 μV/K in size, so the carriers' own conduction of heat would leave a poor thermoelectric.", "The remaining notes are on the crystal's structure and ground state.", "At its size, the gap in r²SCAN is typically 20 to 40% too narrow, by our tests, and can be under half the real one."]}, "run_times": {"this_property": ["r²SCAN+SOC single point with band energies (4 atoms, 288 k-points, bands at 81 k-points): 30 s on 4 vCPUs (Intel Xeon).", "r²SCAN+SOC single point with band energies, 2 runs (4 atoms, 288 k-points): 7 s (bands at 164 k-points) and 8 s (bands at 169 k-points) on 16 vCPUs.", "BoltzTraP2, band interpolation and Boltzmann transport (4 atoms, 10 bands, 374 irreducible k-points): 9 s on 4 vCPUs (AMD EPYC).", "BoltzTraP2, band interpolation and search for valleys (4 atoms, 10 bands, 374 irreducible k-points): 7 s on 4 vCPUs (AMD EPYC).", "Together these used 7.1 vCPU-minutes."]}}